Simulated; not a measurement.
{"formula": "SrAu2F12", "space_group": "P-4m2", "property": "one free layer's structure and bands, and the energy to peel it off the crystal", "method": {"name": "r²SCAN+rVV10, with HSE06 for the gap that is marked so", "program": "dft", "known_error": "In our tests its exfoliation energies lay within the wide scatter of measurements for three crystals and 35% under the one measurement for a fourth, the gaps of 11 monolayers were on average a fifth narrower than tunnelling spectra give on a substrate (which itself narrows them), and the ionisation energies of three dichalcogenides were within 0.15 eV of the usual values on a substrate, so that with the narrow gaps their affinities came out 0.4 to 0.6 eV too large, while wide-gap BN's ionisation energy was 1.5 eV too small. Those tests were all without HSE06."}, "notes": ["Energies are for each Å² that the layer has in the crystal.", "The layer's other figures leave out spin–orbit coupling.", "The shortest contact between the crystal's layers is F–F.", "The layer was relaxed with about 14 Å of vacuum between its images, keeping its symmetry, and wasn't tested for distortions or unstable vibrations. Its cell is converged to about 0.3% by its stress, with any steps made between relaxations in fixed cells.", "The space group and the ground state are the bulk crystal's, as are the sizes of the errors in the later notes, though their warnings about the method hold for the layer too.", "The remaining notes are on the crystal's structure and ground state.", "In our tests on compounds of Rh, Ir, Pd, Pt or Au with oxygen or a halogen, the gap in r²SCAN+rVV10 was typically 30 to 50% narrower than HSE06's, which may itself be too wide.", "With spin–orbit coupling a gap in r²SCAN+rVV10 is usually too narrow, so it needn't be nearer the real one than the gap without."], "caution": "Some of these results are doubtful; see the notes after them.", "values": {"exfoliation_energy_meV_per_Å2": 8.6, "exfoliation_energy_meV_per_atom": 21, "exfoliation_energy_without_relaxing_the_layer_meV_per_Å2": 10.6, "layer_band_gap_eV": 2.59, "layer_gap_is_direct": true, "layer_valence_top_at": "M", "layer_conduction_bottom_at": "M", "layer_band_gap_hse06_eV": 4.25, "layer_band_gap_with_spin_orbit_eV": 2.48, "layer_ionisation_energy_eV": 10.44, "layer_electron_affinity_eV": 7.85, "layer_magnetic_order": "none", "layer_thickness_between_outermost_nuclei_Å": 7.62, "layer_strain_when_freed_percent": -7.0, "layer_spacing_in_the_crystal_Å": 6.5, "shortest_contact_between_layers_Å": 2.7}, "structure": {"free_layer": {"layer_group_in_its_standard_setting": "p-4m2", "cell": {"a": 5.653, "b": 5.653, "gamma": 90.0}, "columns": ["element", "x", "y", "height_Å"], "atoms": [["Sr", 0.0, 0.0, 0.0], ["Au", 0.5, 0.0, -1.932], ["Au", 0.0, 0.5, 1.932], ["F", 0.5, 0.0, -3.812], ["F", 0.2492, 0.2261, -1.842], ["F", 0.2492, 0.7739, -1.842], ["F", 0.7508, 0.2261, -1.842], ["F", 0.7508, 0.7739, -1.842], ["F", 0.0, 0.5, -0.003], ["F", 0.5, 0.0, 0.003], ["F", 0.2261, 0.2492, 1.842], ["F", 0.2261, 0.7508, 1.842], ["F", 0.7739, 0.2492, 1.842], ["F", 0.7739, 0.7508, 1.842], ["F", 0.0, 0.5, 3.812]], "relaxed_in": "r²SCAN+rVV10"}, "bulk_crystal": {"cell": {"a": 6.08, "c": 6.505}, "sites": [["Sr", "1a", 0, 0, 0], ["Au", "2g", 0, 0.5, 0.2587], ["F", "2g", 0, 0.5, 0.549], ["F", "2g", 0, 0.5, 0.9637], ["F", "8l", 0.2087, 0.2647, 0.2491]], "relaxed_in": "r²SCAN+rVV10", "starting_structure": "a guess, made by putting other elements into another crystal's structure, and relaxing or resizing it with learned potentials"}}, "ground_state": {"method": "r²SCAN+rVV10", "program": "dft", "energy_above_hull_meV_per_atom": 0, "magnetic_order": "none"}, "notes_on_the_results": {"notes": ["Where the edges lie is less sure than the gap, since other valleys may come close.", "In HSE06, by the DFT code, at the same positions and without spin–orbit coupling, the layer's gap is 4.25 eV, direct or nearly so. The crystal's gap in HSE06 is 3.90 eV.", "In the DFT code's r²SCAN+rVV10, the layer's gap is 2.48 eV with spin–orbit coupling and 2.59 eV without."]}, "run_times": {"this_property": ["r²SCAN+rVV10 single point, 7 runs (15 atoms): from 14 s to 21 s (both of those: 80 k-points) on 4 vCPUs (AMD EPYC), summing to 1.9 min.", "r²SCAN+rVV10 relaxation in a fixed cell, 5 runs (15 atoms, 16 k-points, cell with vacuum): from 10 s (6 steps) to 16 s (8 steps) on 16 vCPUs (AMD EPYC), summing to 61 s.", "r²SCAN+rVV10 relaxation in a fixed cell, 2 runs (15 atoms, 16 k-points, cell with vacuum): 22 s (6 steps) and 25 s (7 steps) on 4 vCPUs (AMD EPYC).", "r²SCAN+rVV10 single point with band energies, 2 runs (15 atoms, 16 k-points, bands at 38 k-points, cell with vacuum): 19 to 24 s each on 16 vCPUs (AMD EPYC).", "r²SCAN+rVV10 single point with band energies, 2 runs (15 atoms, 16 k-points, bands at 6 k-points, cell with vacuum): 23 to 28 s each on 4 vCPUs (AMD EPYC).", "HSE06 single point with band energies (15 atoms, 16 k-points, bands at 2 k-points, cell with vacuum): 20 s on 32 vCPUs (AMD EPYC).", "HSE06 single point with band energies (15 atoms, 54 k-points, bands at 3 k-points): 29 s on 16 vCPUs (AMD EPYC).", "r²SCAN+rVV10+SOC single point with band energies, 2 runs (15 atoms, 16 k-points, cell with vacuum): 27 s (bands at 10 k-points) and 31 s (with a search for the band edges over many further k-points) on 16 vCPUs (AMD EPYC).", "Together these used 76 vCPU-minutes."]}}